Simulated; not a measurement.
{"formula": "La2ScHfP4", "space_group": "P2/m", "property": "plasma frequency and Fermi velocity", "method": {"name": "r²SCAN", "program": "The DFT code and BoltzTraP2 26.3.1", "known_error": "In our tests on 28 metals, its plasma frequencies missed the measured ones by 13% in the median and were mostly too high, most of all in the magnets Fe and FeSn, at 1.7 and 2.6 times the measured."}, "notes": ["BoltzTraP2 interpolated the bands from 846 irreducible k-points. The sums over the Fermi surface are at 300 K, without spin–orbit coupling. The plasma frequency is Drude's, unscreened. All electrons are taken to have one mean free path λ, which isn't calculated. Correlations that make electrons heavier are left out."], "structure": {"cell": {"a": 6.887, "b": 3.973, "c": 6.972, "beta": 109.18}, "sites": [["La", "1a", 0, 0, 0], ["La", "1e", 0.5, 0.5, 0], ["Sc", "1f", 0, 0.5, 0.5], ["Hf", "1g", 0.5, 0, 0.5], ["P", "2m", 0.2427, 0, 0.7173], ["P", "2n", 0.2643, 0.5, 0.2837]], "relaxed_in": "r²SCAN", "starting_structure": "a calculated one from the Alexandria database"}, "values": {"plasma_frequency_eV": 3.86, "rms_fermi_velocity_1e5_m_per_s": 7.58, "resistivity_times_mean_free_path_1e-16_ohm_m2": 25.2, "lowest_plasma_frequency_eV": 3.77, "highest_plasma_frequency_eV": 3.93, "resistivity_times_mean_free_path_along_best_axis_1e-16_ohm_m2": 24.5, "resistivity_times_mean_free_path_along_worst_axis_1e-16_ohm_m2": 26.4}, "ground_state": {"method": "r²SCAN", "program": "dft", "energy_above_hull_meV_per_atom": 39, "magnetic_order": "none"}, "notes_on_the_results": {"notes": ["The plasma frequency is 3.93 eV along b, 3.88 at 3° from the normal to the ab plane and 3.77 at 3° from a, with a root mean square of 3.86. On their own k-mesh, these sums have 0.22 states per eV and atom at the Fermi level.", "The resistivity times λ is 24.5 × 10⁻¹⁶ Ω m² at 9° from the normal to the ab plane, 24.7 along b and 26.4 at 9° from a, with a harmonic mean of 25.2."]}, "run_times": {"this_property": ["r²SCAN single point with band energies, 5 runs (8 atoms, 250 k-points): from 11 s (bands at 113 k-points) to 21 s (bands at 846 k-points) on 16 vCPUs (AMD EPYC), summing to 78 s.", "BoltzTraP2, band interpolation and Boltzmann transport, 3 runs (8 atoms, 2 bands): from 3 s (113 irreducible k-points) to 5 s (846 irreducible k-points) on 4 vCPUs (AMD EPYC), summing to 12 s.", "Together these used 22 vCPU-minutes."]}}